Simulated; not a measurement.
{"formula": "Mg2PtSn2", "space_group": "C2/m", "property": "Mössbauer parameters", "of": {"nucleus": "119Sn"}, "method": {"name": "r²SCAN", "program": "dft", "known_error": "In our tests its isomer shifts missed 27 measured ones by 0.12 mm/s on average, and its splittings were typically a quarter off, and too large for tin(II)."}, "notes": ["The parameters are for atoms at rest. Velocities are for the γ ray of 23.87 keV. The splitting has the sign of eQVzz, for the excited level's tabulated quadrupole moment Q of −132 mb (Stone, IAEA, INDC(NDS)-0833, 2021). A site's number counts its element's sites in the structure's order.", "The isomer shift is against CaSnO₃ or SnO₂, from the density at the nucleus by a straight line that is fitted to the measured shifts of 27 sites. How well it ranks similar crystals hasn't been tested.", "Spin–orbit coupling is left out, which can move the gradients at and beside Pt and Sn. In our tests it moved some heavy elements' by next to nothing, and Bi's in Bi₂Se₃ by over half.", "The remaining notes are on the crystal's structure and ground state.", "r²SCAN puts grey tin, the reference for Sn, about 0.1 eV per atom too far below white tin, the metal (against the real difference in Mehl et al., arXiv:2010.07168). So a metal's formation energy can be about 0.1 eV too high for each Sn atom, as our fit to measured intermetallics also finds, with a wide scatter. That changes its energy above the hull only where elemental Sn is a competing phase."], "caution": "The crystal's structure or ground state is in some doubt; see the notes after the results.", "values": {"sites": {"Sn1": {"isomer_shift_mm_per_s": 1.86, "quadrupole_splitting_mm_per_s": -1.08, "Vzz_1e21_V_per_m2": 12.7, "asymmetry": 0.42, "Vzz_axis": "at 78° to its shortest bond (to Pt)"}, "Sn2": {"isomer_shift_mm_per_s": 2.03, "quadrupole_splitting_mm_per_s": 0.95, "Vzz_1e21_V_per_m2": -11.4, "asymmetry": 0.19, "Vzz_axis": "at 31° to its shortest bond (to Pt)"}}, "mean_isomer_shift_mm_per_s": 1.94}, "structure": {"cell": {"a": 9.764, "b": 4.186, "c": 11.518, "beta": 110.74}, "sites": [["Mg", "4i", -0.0259, 0, 0.302], ["Mg", "4i", 0.1892, 0, 0.1543], ["Pt", "4i", 0.3053, 0, 0.6837], ["Sn", "4i", 0.3405, 0, 0.4541], ["Sn", "4i", 0.4544, 0, 0.104]], "relaxed_in": "r²SCAN", "starting_structure": "a guess, made by putting other elements into a known structure and scaling its cell"}, "ground_state": {"method": "r²SCAN", "program": "dft", "energy_above_hull_meV_per_atom": 80, "magnetic_order": "none"}, "notes_on_the_results": {"notes": ["By Löwdin's projections, Sn1's valence shell holds 1.53 s and 3.08 p electrons, of which the p orbital along the axis of Vzz holds 0.88 electrons, and the two across it 1.10 each on average; Sn2's valence shell holds 1.64 s and 3.53 p electrons, of which the p orbital along the axis of Vzz holds 1.28 electrons, and the two across it 1.12 each on average. These counts move charge from anions to cations, so they compare only between sites with like neighbours, and to about 0.03 electron. In our tests such counts followed large changes of a gradient, but not always those of about 10%. In a few test crystals an s electron was worth about +3.6 mm/s of shift, and a p electron −0.4.", "The remaining notes are on the crystal's structure and ground state.", "The crystal's relaxation moved far from the starting structure."]}, "run_times": {"this_property": ["r²SCAN single point with electric field gradients, 2 runs (10 atoms): 21 s (972 k-points) and 43 s (1,920 k-points) on 16 vCPUs (AMD EPYC).", "r²SCAN single point (10 atoms, 432 k-points): 16 s on 16 vCPUs (AMD EPYC).", "Together these used 21 vCPU-minutes."]}}